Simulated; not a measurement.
{"formula": "Na2CeBr6", "space_group": "R-3", "property": "refractive index and optical absorption", "method": {"name": "r²SCAN+rVV10 by independent particles, moved to HSE06's gap, without excitons, local fields, phonons or spin–orbit coupling", "program": "dft", "known_error": "In our tests on 54 crystals with direct gaps over 1.2 eV, it missed the refractive index measured below the gap by 3% on average, while Abbe numbers were about a quarter too high, and absorption near the edge was often only half the measured."}, "notes": ["Local fields would lower the index and the absorption most for light polarised perpendicular to its layers. In our tests on four layered semiconductors, that index less the one within the layers was 0.2 to 0.6 too high, so a large birefringence may be half the real one, and a small one many times too small or of the wrong sign. r²SCAN+rVV10 misplaces the f levels of Ce, so the transitions from or to them are unreliable.", "The onsets share the error of HSE06's gap. In our three tests on gaps that end in an empty f level, HSE06 without spin–orbit coupling lay 0 to 1.1 eV above the measured optical gap.", "The remaining notes are on the crystal's structure and ground state.", "r²SCAN leaves the 4f electron of trivalent Ce at the Fermi level, which can make an insulator a metal. A partly filled 4f shell has several states in r²SCAN, and a calculation can end in one that is up to 0.1 eV per atom above the lowest.", "The gap of a halide in r²SCAN+rVV10 is typically 25 to 35% too narrow, by our tests."], "caution": "Some of these results are doubtful; see the notes after them.", "values": {"refractive_index_at_long_wavelengths": 1.9, "electronic_permittivity": 3.6, "refractive_index_at_589_nm": 2.01, "refractive_index_at_589_nm_by_polarisation": {"across c": 2.02, "along c": 2.0}, "birefringence_at_long_wavelengths": 0.018, "birefringence_at_589_nm": 0.023, "abbe_number": null, "onset_of_direct_absorption_at_1_per_μm_eV": 2.92, "onset_above_band_gap_eV": 0.25, "onset_of_direct_absorption_at_10_per_μm_eV": 3.0, "direct_absorption_at_589_nm_per_μm": 0, "efficiency_of_an_ideal_solar_cell_0.5_μm_thick_by_direct_absorption_percent": 5.4}, "structure": {"cell": {"a": 7.258, "c": 18.736}, "sites": [["Na", "6c", 0, 0, 0.33], ["Ce", "3a", 0, 0, 0], ["Br", "18f", -0.007, 0.3132, 0.9155]], "relaxed_in": "r²SCAN+rVV10", "starting_structure": "a calculated one, made by putting other elements into a structure from the Materials Project or the Crystallography Open Database and relaxing it with the learned potential PET-OMat"}, "ground_state": {"method": "r²SCAN+rVV10", "program": "dft", "energy_above_hull_meV_per_atom": 1, "magnetic_order": "none"}, "notes_on_the_results": {"notes": ["Every transition is moved up by 1.21 eV, which makes the least direct gap 2.72 eV, as in HSE06. The band gap in HSE06 is 2.67 eV, and without phonons nothing is absorbed between the two.", "The transition across r²SCAN+rVV10's least direct gap, at Γ, is forbidden or nearly so: its Kane energy 2|p|²/m is under 0.01 eV. No transition at that point up to 3.0 eV higher has a mean Kane energy of 1 eV.", "The polarisations' onsets lie close together: their spread, from where one reaches 1 per μm to where all do, is 0.01 eV.", "Up to 10 eV, the mean ε₂, smoothed by 0.1 eV, has peaks of 3.2 at 3.2 eV, 2.5 at 4.9 eV, 4.0 at 6.9 eV and 5.0 at 9.2 eV.", "The mean index rises by 0.1404 from 656 to 486 nm, for an Abbe number of 7.2, which doesn't count, since the crystal absorbs at or near those wavelengths.", "Sunlight (AM1.5G) offers 4.3 mA/cm² above the band gap of 2.67 eV, of which a film 500 nm thick on a mirror, with no reflection at its front, absorbs 2.5 by direct transitions. With only the radiative loss of a perfect absorber with that gap, a film's efficiency would be 5.4%.", "Spin–orbit coupling, which is left out, narrows the least direct gap by 0.17 eV, and may move the onsets by as much.", "The remaining notes are on the crystal's structure and ground state.", "Its Ce comes out tetravalent, with no moment, which is doubtful in a compound without N, O, F or Cl: in our tests Ce was trivalent in all 30 such compounds that had a gap and a measured structure, though most of their formulas ask for that. So the real crystal, if it exists, may have moments on Ce, and then a narrower gap or none, whatever the method's usual error."]}, "run_times": {"this_property": ["HSE06 single point with band energies (9 atoms, 50 k-points, bands at 2 k-points): 64 s on 16 vCPUs (Intel Xeon).", "r²SCAN+rVV10 single point with independent-particle optics (9 atoms, 4×4×4 k-mesh, 98 bands, k·p interpolation between the k-points): 20 s on 4 vCPUs (AMD EPYC).", "r²SCAN+rVV10 single point with independent-particle optics (9 atoms, 4×4×4 k-mesh, 1 k-point for the optics, 30 empty bands): 75 s on 4 vCPUs (Intel Xeon).", "Together these used 23 vCPU-minutes."]}}